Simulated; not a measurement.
{"formula": "SrBi2O6", "space_group": "P-31m", "property": "an insulator's gap by GW with its levels iterated, and r²SCAN's screening held", "method": {"name": "evGW₀, starting from the crystal as relaxed in r²SCAN", "program": "VASP 6.6.1; our DFT code", "as_run": ["evGW₀, by VASP on top of our DFT code's G₀W₀, on the structure that r²SCAN relaxed in our DFT code, without spin–orbit coupling or phonons. The levels in G are iterated, while the orbitals and the screening stay r²SCAN's."], "by_quantity": ["band gap, least direct gap: evGW₀"], "in_general": "The quasiparticle levels are put back into the Green's function until they reproduce themselves, while the orbitals and the screening stay r²SCAN's. That suits s and p semiconductors, and fails where r²SCAN's bands are poor. Spin–orbit coupling and phonons are left out. On nine simple solids it missed measured gaps, with phonons' effect removed, by 0.1 eV on average and 0.4 at worst. Our DFT code calculates the first step and VASP the further cycles. Our own scripts extrapolate the first step in plane waves and k-points, add the cycles' change, and interpolate onto denser bands."}, "notes": ["evGW₀, by VASP on top of our DFT code's G₀W₀, on the structure that r²SCAN relaxed in our DFT code, without spin–orbit coupling or phonons. The levels in G are iterated, while the orbitals and the screening stay r²SCAN's."], "values": {"band_gap_by_evGW₀_in_eV": 3.33, "least_direct_gap_by_evGW₀_in_eV": 3.54}, "structure": {"cell": {"a": 5.571, "c": 5.369}, "sites": [["Sr", "1a", 0, 0, 0], ["Bi", "2d", "1/3", "2/3", 0.5], ["O", "6k", 0.3706, 0, 0.2831]], "relaxed_in": "r²SCAN", "starting_structure": "a measured one from the Crystallography Open Database"}, "notes_on_the_results": {"notes": ["Band gap by evGW₀: 3.33 eV, indirect, from a point near k = (0.33, 0.33, 0.2) to Γ. The least direct gap is 3.54 eV, at Γ. Here k is in the reciprocal axes of the conventional cell.", "Between the two edge states r²SCAN gives a gap of 1.78 eV, one step of GW from it gives 3.10 and evGW₀ gives 3.33.", "One step keeps only the share Z of the correction, 0.72 at the top and 0.79 at the bottom, and iterating the levels restores part of the rest.", "Convergence: the first step is our DFT code's, extrapolated in its k-mesh and basis, with a remainder that is fitted to higher cutoffs in small cells. What the cycles add to it is VASP's, on 24 k-points with the screening cut off at 100 eV. The numerical error is about ±0.08 eV, its largest part from the first step's extrapolations.", "Spin–orbit coupling widens r²SCAN's gap by 0.03 eV, which isn't included."], "on_the_method": {"caveats": ["The numerical error is about ±0.08 eV, its largest part from the first step's extrapolations."], "uncertainty_of_the_calculation": {"band gap": "0.08 eV"}}}, "run_times": {"this_calculation": ["Our DFT code, G₀W₀@r²SCAN quasiparticle energies with their ground state, 6 runs (9 atoms): from 7 s (3 k-points, 366 bands, 100 eV screening cutoff) to 24 s (3 k-points, 1,420 bands, 260 eV screening cutoff) on 4 vCPUs, summing to 87 s.", "Our DFT code, r²SCAN single point with band energies (9 atoms, 80 k-points, bands at 11 k-points): 6 s on 4 vCPUs (Intel Xeon 6975P-C).", "Our DFT code, r²SCAN+SOC single point with band energies (9 atoms, 80 k-points, with a search for the band edges over many further k-points): 10 s on 16 vCPUs (AMD EPYC)."]}}